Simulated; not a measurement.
{"formula": "Rb2LaYSe4", "space_group": "P2/m", "property": "relaxed structure and formation energy", "method": {"name": "r²SCAN+rVV10", "program": "dft"}, "notes": ["A learned potential took the relaxation's first steps, and DFT finished it. No distortion of lower symmetry was looked for, except any that an order of spins or orbitals brings, so the crystal may be unstable against one.", "The hull is built from a list of measured and predicted phases of these elements, in the same method. Most of those were relaxed by a learned potential and then loosely by DFT, which in a few left the potential's cell as it was.", "In our tests the cohesive energies of 22 transition metals missed by 0.4 eV per atom on average, and a compound carries its elements' errors in proportion.", "A label such as Rb1 counts that element's sites, in the structure's order.", "The formation energy is relative to bcc Rb, double hcp La, hcp Y (ferromagnetic in r²SCAN+rVV10, unlike the real metal; the moments lower that metal by about 40 meV per Y atom) and trigonal Se.", "Our list of phases has no other structure of this formula, so none was compared.", "The gap in r²SCAN+rVV10 is typically 20 to 30% too narrow, by our tests."], "structure": {"cell": {"a": 7.489, "b": 4.32, "c": 8.277, "beta": 107.5}, "sites": [["Rb", "1a", 0, 0, 0], ["Rb", "1e", 0.5, 0.5, 0], ["La", "1f", 0, 0.5, 0.5], ["Y", "1g", 0.5, 0, 0.5], ["Se", "2m", 0.2455, 0, 0.7032], ["Se", "2n", 0.2771, 0.5, 0.301]], "relaxed_in": "r²SCAN+rVV10", "before_relaxation": {"source": "a calculated one from the Alexandria database", "space_group": "P2/m", "cell": {"a": 7.548, "b": 4.358, "c": 8.388, "beta": 107.42}, "sites": [["Rb", "1a", 0, 0, 0], ["Rb", "1e", 0.5, 0.5, 0], ["La", "1f", 0, 0.5, 0.5], ["Y", "1g", 0.5, 0, 0.5], ["Se", "2m", 0.2439, 0, 0.7005], ["Se", "2n", 0.2773, 0.5, 0.3031]]}}, "values": {"formation_energy_eV_per_atom": -2.056, "energy_above_hull_meV_per_atom": 9, "cohesive_energy_eV_per_atom": 4.69, "band_gap_eV": 2.38, "gap_is_direct": false, "least_direct_gap_eV": 2.4, "density_g_per_cm3": 4.65, "volume_Å3_per_atom": 31.92, "magnetic_order": "none", "dimensions_of_bonding": 3, "is_polar": false, "nearest_neighbours_Å": {"Y–Se": 2.9, "La–Se": 3.0, "Rb–Se": 3.39}, "neighbours": {"Rb1": "6 Se (4 at 3.47 and 2 at 3.48 Å) [RbSe₆ octahedron, angles 77 to 103°]", "Rb2": "6 Se at 3.39 Å [RbSe₆ octahedron, angles 76 to 104°]", "La": "6 Se (4 at 3.00 and 2 at 3.01 Å) [LaSe₆ octahedron, angles 84 to 96°]", "Y": "6 Se (2 at 2.90 and 4 at 2.92 Å) [YSe₆ octahedron, angles 84 to 96°]", "Se1": "1 Y at 2.90 Å, 2 La at 3.00 Å and 3 Rb (2 at 3.39 and 1 at 3.48 Å)", "Se2": "2 Y at 2.92 Å, 1 La at 3.01 Å and 3 Rb (1 at 3.39 and 2 at 3.47 Å)"}, "lowest_mixture_of_other_formulas": [{"formula": "RbLaSe2", "space_group": "R-3m", "share_of_atoms": 0.5, "formation_energy_eV_per_atom": -2.088, "structure_is_from": "the Materials Project"}, {"formula": "RbYSe2", "space_group": "R-3m", "share_of_atoms": 0.5, "formation_energy_eV_per_atom": -2.043, "structure_is_by_analogy": true}], "energy_above_that_mixture_meV_per_atom": 9}, "notes_on_the_results": {"notes": ["Through its 6 Se, La shares edges with 2 La and 4 Y. Through its 6 Se, Y shares edges with 4 La and 2 Y. That count leaves out Rb.", "No moments survive from a start with parallel spins.", "The band gap is indirect, from Γ to the zone-boundary point k = (0.5, 0.5, −0.5). The least direct gap lies at Γ. Here k is in the reciprocal axes of the conventional cell."], "on_the_method": {"known_error": "On compounds with a large volume per atom in our tests, it missed measured formation enthalpies by 0.06 eV per atom and volumes by 1.7% on average. Its competing phases and elements may have used any of our builds. Put on one zero, their energies agreed within 0.13 meV per atom in nine of ten, but about one magnetic run in fifty ended in another state."}}, "run_times": {"relaxation_and_ground_state": ["The learned potential PET-MAD, first guess at the structure, which DFT may not use (8 atoms): 11 s on 4 vCPUs (AMD EPYC).", "r²SCAN+rVV10 single point, 2 runs (8 atoms): 19 s (36 k-points, spin-polarised) and 25 s (160 k-points) on 4 vCPUs (Intel Xeon).", "r²SCAN+rVV10 relaxation (8 atoms, 36 k-points, 5 steps): 20 s on 4 vCPUs (Intel Xeon).", "r²SCAN+rVV10 single point with band energies (8 atoms, 36 k-points, bands at 100 k-points): 8 s on 16 vCPUs (Intel Xeon).", "r²SCAN+rVV10 single point with band energies (8 atoms, 36 k-points, bands at 20 k-points): 17 s on 4 vCPUs (Intel Xeon).", "Together these used 8.3 vCPU-minutes."]}}